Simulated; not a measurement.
{"formula": "Co2Al5", "space_group": "P6_3/mmc", "property": "the elastic constants, and the bulk, shear and Young's moduli, in a hybrid", "method": {"name": "small strains in a hybrid, starting from the crystal as relaxed in PBE0", "program": "dft", "run_in": "PBE0", "as_run": ["The DFT code strained the relaxed crystal in PBE0. Its stresses are corrected for a coarse k-mesh by runs of r²SCAN. r²SCAN has next to no gap there, so a second coarse mesh checks that correction. With unscreened exchange a metal's shear constants may be further off."], "in_general": "The crystal is strained slightly along each independent direction, in the hybrid that relaxed it and its own magnetic order. Each cell's atoms are relaxed on a coarse k-mesh, and r²SCAN's change of stress on a fine one corrects for that, except in a magnetic or correlated insulator, or where a strain nearly closes r²SCAN's gap. The moduli are Hill's means at 0 K. The DFT code relaxes the crystal and each strained cell's atoms, and gives the stresses. Our own scripts combine them and fit the constants.", "caveats": ["Those differ slightly, which adds to the error of any difference between the runs, and can by itself fail a check."]}, "caution": "Some of these results are doubtful; see the notes after them.", "structure": {"cell": {"a": 7.58, "c": 7.516}, "sites": [["Co", "2c", "1/3", "2/3", 0.25], ["Co", "6h", 0.8726, 0.7452, 0.25], ["Al", "2a", 0, 0, 0], ["Al", "6h", 0.5331, 0.0662, 0.25], ["Al", "12k", 0.1944, 0.3888, 0.0608]], "relaxed_in": "PBE0", "starting_structure": "a measured one from the Crystallography Open Database"}, "values": {"bulk_modulus_in_GPa": 144, "shear_modulus_in_GPa": 100, "Young's_modulus_in_GPa": 243}, "notes_on_the_results": {"notes": ["The DFT code strained the relaxed crystal in PBE0. Its stresses are corrected for a coarse k-mesh by runs of r²SCAN. r²SCAN has next to no gap there, so a second coarse mesh checks that correction. With unscreened exchange a metal's shear constants may be further off.", "Elastic constants in GPa (atoms relaxed under strains of about 2%, x along a and y in the plane of a and b): C₁₁ = 268, C₁₂ = 93.2, C₁₃ = 68.3, C₃₃ = 297, C₄₄ = 106.", "A polycrystal, by Hill's mean: bulk modulus 144 GPa, shear modulus 99.7 GPa, Young's modulus 243 GPa, Poisson's ratio 0.22.", "With 64 k-points on the coarse mesh in place of 27, the bulk and shear moduli are 144 and 97.4 GPa, and single strains' stiffnesses move by up to 5%.", "Held at PBE0's lattice and not its own, and with its atoms relaxed, r²SCAN gives a bulk modulus of 144 GPa and a shear modulus of 96.9 GPa."], "on_the_method": {"caveats": ["With 64 k-points on the coarse mesh in place of 27, the bulk and shear moduli are 144 and 97.4 GPa, and single strains' stiffnesses move by up to 5%."]}}, "run_times": {"this_calculation": ["r²SCAN relaxation in a fixed cell for the elastic constants, 5 runs (28 atoms, 8×8×8 k-mesh): from 36 s to 2.5 min (both of those: 4 steps) on 16 vCPUs, summing to 9.9 min.", "PBE0 relaxation in a fixed cell for the elastic constants, 4 runs (28 atoms, 3×3×3 k-mesh): from 4.1 min to 11 min (both of those: 5 steps) on 16 vCPUs, summing to 30 min.", "r²SCAN single point for the elastic constants, 6 runs (28 atoms): from 15 s (3×3×3 k-mesh) to 22 s (4×4×4 k-mesh) on 4 vCPUs (Intel Xeon), summing to 1.9 min.", "r²SCAN single point for the elastic constants, 2 runs (28 atoms, 4×4×4 k-mesh): 8 to 35 s each on 16 vCPUs.", "r²SCAN single point for the elastic constants, 4 runs (28 atoms, 8×8×8 k-mesh): 16 to 66 s each on 16 vCPUs, summing to 2.2 min.", "PBE0 single point for the elastic constants, 2 runs (28 atoms, 4×4×4 k-mesh): 1.8 to 2.3 min each on 16 vCPUs (AMD EPYC).", "PBE0 single point for the elastic constants, 2 runs (28 atoms, 4×4×4 k-mesh): 2.6 to 3.9 min each on 32 vCPUs.", "Together these used 16 vCPU-hours."]}}